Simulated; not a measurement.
{"material": "amorphous SiO₂/largely crystalline HfO₂ with an oxide layer of 50% Al and 50% B", "family": "dipole layers between amorphous silica and largely crystalline hafnia", "design": {"dopant": "Al", "codopant": "B", "share": 50}, "added_cations_1e14_per_cm2": {"Al": 3.63, "B": 3.63}, "method": "Learned potentials made this structure. NEP89 quenched the two films, and PET-MAD relaxed them, and then, with every mass set to 25 u, melted the middle of the stack at 5000 K, held it at 3200 K for 4.5 ps, cooled it to 1400 K in 9 ps and then to 100 K, and relaxed it. r²SCAN at 500 eV (PAW, Γ point, dipole correction) then relaxed it for up to 12 steps, towards 0.12 eV/Å. Atoms tagged 0 stayed where the potentials put them, and those tagged 2 moved as one body. The undoped stacks' and crystalline oxides' values were calculated beforehand in the DFT code, with the same PAW files. A threshold shift is the vacuum step of a blank, which is the same stack with a layer of HfO₂, less this stack's.", "check_against_measurements": "This method missed its check: for six elements, differences between mean shifts were 0.32 V off, where 0.25 was allowed and predicting no change gives 0.44. That supports a large change's direction, and not its size. The other quantities are unchecked. Measured with Al alone, in other stacks: +40 mV for each 10¹⁴/cm² (Suarez-Segovia et al., IEEE Electron Device Letters), and +0.12 V for 0.56 nm of its oxide (Zheng et al., IEEE Transactions on Electron Devices, 2022). No measured shift was compared for B.", "limits": "There is no silicon channel, gate metal or fixed charge, and the layer was put at the interface by hand. The potentials have no explicit long-range electrostatics. PET-MAD's energies favour large dipoles more than r²SCAN's do, so it probably exaggerates differences between layers. The slab's free faces can set its gap. The melt's height is fixed by an assumed volume for each oxide, which the added thickness mostly repeats.", "note": "This is one small glass. Its step scatters from glass to glass by 0.6 to 1.2 V, depending on the layer, so only the mean of many is a prediction. A state's shares are as the DFT code divides it among the atoms, and another division would give other shares.", "zero_of_the_shifts": "The blank only adds HfO₂ to HfO₂, which should shift nothing, yet its vacuum step lies 0.26 ± 0.05 V from that of the stack with no layer, for an unknown cause. So the zero of these shifts is unsure by about that much, and those from the blank were mostly more negative than the measured ones.", "threshold_shift_of_all_cells_V": {"mean": 0.003, "standard_error": 0.094, "cells": 128, "mean_from_the_stack_with_no_layer": 0.268}, "r2SCAN": {"vacuum_step_hafnia_less_silica_eV": -1.444, "slab_gap_eV": 3.825, "highest_filled_state_shares": {"Si": 0.07, "O": 0.93, "Hf": 0.0, "B": 0.0, "Al": 0.0}, "lowest_empty_state_shares": {"Si": 0.0, "O": 0.45, "Hf": 0.54, "B": 0.0, "Al": 0.01}, "threshold_shift_V": -0.065, "largest_force_left_eV_per_angstrom": 0.083, "dopants": {"Al": {"effective_coordination_number": 3.89, "oxygen_bond_angstrom": 1.773, "share_of_its_oxygens_on_Si": 0.43, "share_of_its_oxygens_on_Hf": 0.5}, "B": {"effective_coordination_number": 3.19, "oxygen_bond_angstrom": 1.394, "share_of_its_oxygens_on_Si": 0.42, "share_of_its_oxygens_on_Hf": 0.5}}, "Si_O_Si_bridges": 40, "oxygens_on_one_Si": 15, "O_O_bonds": 0}, "structure_from_the_learned_potentials": {"cell_angstrom": [10.5, 10.5, 29.0], "elements": "Si O O O O O O Si O Si O O Si O Si Si O O O O O O O Si O Si Si Si O Si O O Si O Si O O O Si Si O O O O O O Si Si O O O O O O Si Si O O O O O Si Si O O O O Si O Si O Si O Hf Hf O Hf Hf Hf O O Hf Hf O O Hf Hf O Hf O O O O O O O Hf O Hf Hf O O O Hf O O O O O O Hf O O Hf O O O Hf O O O Hf O O O Hf O Hf O O O O O O O Hf Hf O Hf Hf O O O O B O O O Al O Al Al O O B B Al O O O O O O B", "tags": "00010101010100010110011010101001110000010110100111100011001011001011111012222121222122121121212221111221221122111111122222211221112121211221211111111111111111111111", "positions_angstrom": [[4.192, 7.309, 6.488], [10.113, 2.678, 7.164], [5.676, 0.878, 5.366], [5.925, 5.0, 12.648], [7.445, 2.252, 6.872], [3.599, 7.07, 13.141], [2.158, 2.069, 6.643], [5.453, 10.078, 11.065], [2.629, 6.923, 6.261], [8.949, 4.185, 16.023], [1.363, 6.406, 8.589], [1.642, 5.166, 13.213], [7.486, 5.762, 8.823], [6.693, 7.176, 8.71], [5.198, 10.013, 6.185], [8.266, 0.305, 9.969], [8.448, 8.192, 6.622], [7.433, 5.221, 10.347], [9.103, 8.907, 13.588], [10.499, 6.681, 6.221], [5.989, 3.708, 5.499], [3.082, 2.913, 11.036], [1.975, 6.633, 11.115], [3.377, 1.341, 7.439], [0.847, 10.093, 12.623], [1.363, 6.176, 6.961], [0.022, 0.798, 11.942], [5.959, 2.256, 6.249], [2.913, 0.933, 15.253], [1.162, 3.162, 7.325], [6.44, 9.789, 7.207], [6.552, 7.744, 13.91], [0.917, 7.044, 9.987], [9.295, 0.168, 11.165], [8.837, 1.728, 7.469], [5.156, 6.067, 6.129], [8.263, 9.516, 9.025], [6.666, 4.734, 7.869], [5.213, 7.354, 9.326], [1.306, 4.536, 14.642], [4.788, 8.552, 5.582], [5.574, 3.398, 10.663], [4.97, 6.039, 10.274], [4.737, 2.256, 7.349], [6.815, 0.329, 10.627], [1.644, 3.34, 8.88], [6.424, 5.077, 6.275], [4.564, 2.375, 11.406], [9.191, 3.132, 17.239], [1.045, 1.843, 16.408], [10.244, 4.31, 15.045], [8.926, 6.031, 8.139], [8.643, 1.626, 9.077], [3.774, 10.405, 6.855], [5.958, 4.942, 11.037], [7.963, 8.163, 14.523], [4.245, 7.67, 8.086], [7.83, 5.786, 5.774], [5.133, 8.717, 10.255], [1.404, 4.589, 6.638], [1.006, 7.649, 13.448], [0.247, 9.041, 13.715], [8.938, 6.659, 6.629], [8.978, 0.225, 6.857], [2.408, 9.69, 17.706], [2.813, 1.052, 8.936], [10.227, 7.949, 10.234], [2.117, 2.186, 9.946], [0.913, 1.618, 10.877], [2.107, 6.68, 12.752], [5.428, 9.898, 12.665], [8.029, 9.513, 7.415], [0.026, 7.106, 16.53], [9.632, 1.54, 23.207], [4.384, 9.374, 22.106], [0.885, 7.934, 23.63], [6.133, 1.538, 23.208], [7.624, 2.789, 18.468], [9.632, 6.79, 23.206], [4.998, 6.719, 18.322], [2.634, 8.257, 21.813], [7.882, 9.376, 22.109], [2.633, 6.786, 23.203], [0.709, 1.476, 19.177], [0.88, 5.494, 23.573], [0.883, 4.123, 22.104], [9.795, 5.428, 19.396], [7.878, 5.496, 23.579], [4.63, 2.84, 17.788], [3.028, 2.117, 18.853], [7.884, 2.688, 23.633], [7.804, 9.007, 15.894], [6.133, 3.009, 21.818], [0.726, 4.133, 19.951], [7.884, 7.938, 23.634], [4.382, 7.935, 23.632], [7.881, 4.126, 22.107], [7.916, 4.623, 19.75], [9.54, 0.317, 19.544], [6.087, 0.157, 19.429], [7.829, 9.672, 19.93], [2.633, 3.006, 21.812], [4.381, 2.685, 23.632], [3.831, 6.18, 16.866], [7.878, 0.247, 23.582], [9.621, 0.287, 21.622], [8.754, 5.588, 16.963], [1.854, 5.657, 15.723], [0.885, 2.685, 23.631], [2.628, 0.282, 21.621], [0.729, 8.49, 18.068], [5.747, 0.183, 15.282], [4.475, 4.265, 19.969], [3.936, 10.048, 16.225], [8.88, 0.972, 15.329], [4.346, 9.766, 19.994], [4.934, 5.641, 15.187], [0.883, 9.373, 22.105], [9.632, 8.261, 21.818], [6.128, 0.286, 21.622], [0.88, 0.244, 23.574], [4.383, 4.124, 22.105], [2.629, 5.532, 21.62], [7.478, 1.393, 13.506], [2.136, 3.136, 14.734], [6.133, 6.787, 23.206], [6.127, 5.535, 21.62], [5.876, 5.409, 19.496], [10.003, 10.063, 17.616], [3.187, 4.261, 17.497], [4.383, 0.244, 23.577], [5.868, 2.1, 19.337], [6.134, 8.26, 21.818], [2.066, 6.941, 17.636], [9.62, 5.536, 21.621], [5.804, 3.965, 14.418], [2.593, 0.259, 19.453], [9.632, 3.011, 21.818], [2.633, 1.537, 23.205], [1.398, 3.175, 18.307], [4.382, 5.493, 23.576], [0.892, 9.529, 19.897], [4.733, 0.478, 17.757], [8.529, 1.93, 19.896], [8.733, 1.339, 13.951], [7.408, 0.819, 17.706], [8.732, 6.789, 14.979], [4.175, 8.065, 15.741], [5.838, 0.778, 13.611], [9.877, 1.626, 13.235], [10.424, 0.434, 16.126], [7.36, 0.152, 16.09], [0.578, 5.026, 17.679], [6.189, 4.198, 17.871], [9.296, 6.586, 16.165], [1.119, 6.089, 16.907], [4.923, 7.246, 14.244], [5.015, 2.312, 13.03], [10.104, 7.293, 19.195], [5.052, 2.818, 15.852], [7.644, 3.919, 15.137], [0.604, 9.648, 15.185], [4.457, 0.856, 10.861], [2.058, 1.962, 15.426]]}, "structure_after_r2SCAN": {"cell_angstrom": [10.5, 10.5, 29.0], "elements": "Si O O O O O O Si O Si O O Si O Si Si O O O O O O O Si O Si Si Si O Si O O Si O Si O O O Si Si O O O O O O Si Si O O O O O O Si Si O O O O O Si Si O O O O Si O Si O Si O Hf Hf O Hf Hf Hf O O Hf Hf O O Hf Hf O Hf O O O O O O O Hf O Hf Hf O O O Hf O O O O O O Hf O O Hf O O O Hf O O O Hf O O O Hf O Hf O O O O O O O Hf Hf O Hf Hf O O O O B O O O Al O Al Al O O B B Al O O O O O O B", "tags": "00010101010100010110011010101001110000010110100111100011001011001011111012222121222122121121212221111221221122111111122222211221112121211221211111111111111111111111", "positions_angstrom": [[4.192, 7.309, 6.488], [10.113, 2.678, 7.164], [5.676, 0.878, 5.366], [6.014, 4.949, 12.573], [7.445, 2.252, 6.872], [3.913, 7.004, 13.022], [2.158, 2.069, 6.643], [5.487, 10.048, 11.064], [2.629, 6.923, 6.261], [9.328, 4.061, 15.79], [1.363, 6.406, 8.589], [1.985, 5.103, 13.014], [7.486, 5.762, 8.823], [6.693, 7.176, 8.71], [5.198, 10.013, 6.185], [8.277, 0.306, 9.965], [8.448, 8.192, 6.622], [7.462, 5.183, 10.324], [9.388, 8.815, 13.44], [10.499, 6.681, 6.221], [5.989, 3.708, 5.499], [3.115, 2.861, 11.06], [2.235, 6.71, 10.993], [3.377, 1.341, 7.439], [1.021, 10.018, 12.392], [1.363, 6.176, 6.961], [0.119, 0.727, 11.83], [5.959, 2.256, 6.249], [3.317, 0.82, 15.016], [1.162, 3.162, 7.325], [6.44, 9.789, 7.207], [6.885, 7.614, 13.736], [1.044, 7.081, 9.994], [9.305, 0.149, 11.159], [8.837, 1.728, 7.469], [5.156, 6.067, 6.129], [8.263, 9.516, 9.025], [6.666, 4.734, 7.869], [5.213, 7.354, 9.326], [1.687, 4.428, 14.433], [4.788, 8.552, 5.582], [5.57, 3.356, 10.588], [4.991, 6.005, 10.237], [4.737, 2.256, 7.349], [6.818, 0.348, 10.609], [1.644, 3.34, 8.88], [6.424, 5.077, 6.275], [4.614, 2.318, 11.386], [9.568, 2.964, 16.965], [1.449, 1.73, 16.176], [10.626, 4.193, 14.818], [8.926, 6.031, 8.139], [8.643, 1.626, 9.077], [3.774, 10.405, 6.855], [5.98, 4.891, 10.968], [8.291, 8.015, 14.365], [4.245, 7.67, 8.086], [7.83, 5.786, 5.774], [5.146, 8.696, 10.262], [1.404, 4.589, 6.638], [1.322, 7.585, 13.336], [0.525, 8.963, 13.53], [8.938, 6.659, 6.629], [8.978, 0.225, 6.857], [2.805, 9.565, 17.469], [2.813, 1.052, 8.936], [10.344, 7.932, 10.355], [2.149, 2.196, 9.929], [0.911, 1.611, 10.768], [2.422, 6.638, 12.618], [5.558, 9.847, 12.658], [8.029, 9.513, 7.415], [0.423, 6.98, 16.309], [10.155, 1.419, 23.0], [4.907, 9.252, 21.899], [1.408, 7.814, 23.423], [6.656, 1.417, 23.0], [8.075, 2.654, 18.283], [10.155, 6.668, 22.999], [5.455, 6.617, 18.152], [3.157, 8.136, 21.606], [8.405, 9.255, 21.902], [3.156, 6.665, 22.996], [1.181, 1.346, 18.921], [1.402, 5.373, 23.365], [1.406, 4.002, 21.897], [10.272, 5.318, 19.217], [8.401, 5.375, 23.372], [5.06, 2.761, 17.703], [3.471, 2.046, 18.763], [8.407, 2.568, 23.426], [8.131, 8.811, 15.77], [6.656, 2.888, 21.61], [1.219, 4.02, 19.755], [8.407, 7.817, 23.426], [4.905, 7.814, 23.425], [8.404, 4.005, 21.9], [8.42, 4.486, 19.555], [10.047, 0.203, 19.359], [6.569, 0.02, 19.249], [8.325, 9.546, 19.735], [3.156, 2.885, 21.605], [4.904, 2.564, 23.424], [4.236, 6.094, 16.735], [8.401, 0.126, 23.374], [10.144, 0.166, 21.415], [9.164, 5.449, 16.744], [2.254, 5.518, 15.53], [1.408, 2.564, 23.424], [3.151, 0.161, 21.414], [1.138, 8.377, 17.85], [6.121, 0.063, 15.191], [5.008, 4.154, 19.746], [4.307, 9.941, 16.042], [9.162, 0.83, 15.192], [4.845, 9.595, 19.798], [5.306, 5.526, 15.07], [1.406, 9.252, 21.898], [10.154, 8.14, 21.611], [6.651, 0.165, 21.414], [1.402, 0.123, 23.367], [4.906, 4.003, 21.897], [3.152, 5.411, 21.413], [7.698, 1.388, 13.426], [2.526, 3.029, 14.497], [6.656, 6.666, 22.999], [6.65, 5.414, 21.413], [6.396, 5.324, 19.286], [10.407, 9.955, 17.416], [3.614, 4.167, 17.349], [4.906, 0.123, 23.37], [6.338, 1.962, 19.172], [6.657, 8.139, 21.611], [2.453, 6.824, 17.444], [10.143, 5.415, 21.414], [6.133, 3.84, 14.292], [3.124, 0.124, 19.209], [10.155, 2.89, 21.611], [3.156, 1.416, 22.997], [1.859, 3.071, 18.114], [4.905, 5.372, 23.369], [1.402, 9.399, 19.682], [5.034, 0.374, 17.64], [9.03, 1.812, 19.686], [8.96, 1.284, 13.86], [7.789, 0.67, 17.544], [9.111, 6.661, 14.772], [4.553, 7.954, 15.594], [6.075, 0.732, 13.545], [10.101, 1.57, 13.154], [10.771, 0.365, 15.936], [7.722, -0.035, 15.956], [0.99, 4.9, 17.482], [6.674, 4.082, 17.697], [9.698, 6.452, 15.95], [1.518, 5.968, 16.699], [5.266, 7.104, 14.094], [5.215, 2.246, 12.956], [10.518, 7.183, 18.989], [5.435, 2.701, 15.746], [8.014, 3.828, 14.912], [0.928, 9.601, 14.968], [4.451, 0.791, 10.88], [2.459, 1.85, 15.191]]}, "run_times": ["melt and quench of 2 cells with the learned potential PET-MAD, 64 runs (164 atoms): 2,103 to 6,297 s each on 4 vCPUs (AMD EPYC, Intel Xeon).", "r²SCAN relaxation, 128 runs (164 atoms): 118 to 925 s each on 16 vCPUs (AMD EPYC, Intel Xeon).", "HSE06 single point, 4 runs (164 atoms): 369 to 558 s each on 16 vCPUs (AMD EPYC)."]}